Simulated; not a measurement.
{"formula": "Y3Co", "space_group": "C2/m", "property": "Bader charges", "method": {"name": "r²SCAN, with Bader's analysis of the density", "program": "our DFT code", "known_error": "In our tests on over 100 crystals, our DFT code's and VASP's mean charges of an element differed by 0.01 e in the median, and by about 0.3 e at most, in perchlorates, where our DFT code's match a calculation with all the electrons."}, "notes": ["Sites are numbered by element in the order of the structure's list, and are given only where an element's atoms differ by 0.05 e or more.", "A Bader charge is not an oxidation state: in a salt it's usually smaller, and in an alloy it also counts how the atoms share the space.", "Our own script averages the atoms' charges, and gives any maximum of the density on a bond between two like atoms of a non-metal or metalloid to those atoms.", "The remaining notes are on the crystal's structure and ground state.", "r²SCAN puts the magnetic metals Cr, Fe and Co too low in energy beside many of their compounds, so one that has been made can seem unstable, most of all where that element is among its competing phases.", "r²SCAN can give a metal moments that are too large, or that the real one lacks, and can choose the wrong order."], "caution": "Some of these results are doubtful; see the notes after them.", "structure": {"cell": {"a": 12.401, "b": 3.596, "c": 19.469, "beta": 94.83}, "sites": [["Y", "4i", 0.0807, 0, 0.3805], ["Y", "4i", 0.0826, 0, 0.8812], ["Y", "4i", 0.3541, 0, 0.4536], ["Y", "4i", 0.3546, 0, 0.9548], ["Y", "4i", 0.3641, 0, 0.2769], ["Y", "4i", 0.3657, 0, 0.7773], ["Co", "4i", 0.2484, 0, 0.1419], ["Co", "4i", 0.2506, 0, 0.6423]], "relaxed_in": "r²SCAN", "starting_structure": "a calculated one from the Alexandria database"}, "values": {"mean_charges_e": null}, "ground_state": {"method": "r²SCAN", "program": "our DFT code", "energy_above_hull_meV_per_atom": 12, "magnetic_order": "ferrimagnetic"}, "notes_on_the_results": {"notes": ["A run for this analysis departs from the ground state's: a moment differs by 0.20 μB. So one of the two isn't converged, or they are in different states. For that reason its figures, which follow, don't count as the crystal's values.", "Bader charges, in e, as each element's mean: Y +0.88 and Co −2.50.", "The density has maxima away from the nuclei, whose 0.13 electrons per formula unit belong to no atom.", "Where an element's atoms differ, their charges by site are: Y1 +0.74, Y2 +0.73, Y3 +0.85, Y4 +0.85, Y5 +1.05 and Y6 +1.05.", "The atoms' regions have mean volumes, in Å³, of: Y 24.5 and Co 33.1.", "The remaining notes are on the crystal's structure and ground state.", "The crystal's relaxation began in space group Cmcm with 8 atoms in the primitive cell, and didn't keep that symmetry.", "Against the structure on which the magnetic orders were first compared, the lowest one's relaxation strains the crystal by up to 5.9% and shifts atoms by up to 0.33 Å."]}, "run_times": {"this_property": ["Our DFT code, r²SCAN single point with Bader charges (16 atoms, 216 k-points, spin-polarised): 1.9 min on 16 vCPUs (AMD EPYC)."]}}